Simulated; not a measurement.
{"formula": "Tl2TeI6", "space_group": "P2_1/c", "property": "relaxed structure and ground state", "method": {"name": "B3LYP", "program": "dft", "in_general": "The crystal is relaxed with density functional theory in a plane-wave PAW code, using B3LYP, a hybrid functional that was fitted to molecules, with a fifth of exact exchange, with spin. DFT starts from a learned potential's guess (PET-MAD or PET-OMat) where that lies near the starting structure, and from the starting structure too where the guess goes far. A few collinear magnetic orders are tried wherever a moment survives, and the relaxation keeps the starting symmetry unless such an order lowers it. All this is at 0 K, for perfectly ordered crystals, without zero-point energy, spin–orbit coupling, a Hubbard U or long-range dispersion forces. Here r²SCAN relaxes each crystal first and searches its magnetic orders. B3LYP then relaxes it again on a coarser k-mesh, and its energy is corrected to the usual mesh by the change that r²SCAN shows between the two. In HSE06, where we tested it, that leaves an error of about 2 meV per atom in an insulator, and up to 20 in a metal. Where both functionals give a crystal no moments and a gap of over 0.15 eV, and r²SCAN shows that the coarser mesh displaces its structure, that is corrected in the same way.", "caveats": ["Spin–orbit coupling, which is left out, may narrow this gap. In our tests on 202 insulators with thallium, pooled over methods from PBE and r²SCAN to hybrids and G₀W₀, it took 0.15 eV off the gap in the median, and up to 1.0."]}, "values": {"volume_Å3_per_atom": 50.4, "density_g_per_cm3": 4.75, "formation_energy_eV_per_atom": -0.436, "band_gap_eV": 2.9, "least_direct_gap_eV": 2.92, "magnetic_order": "none"}, "structure": {"cell": {"a": 8.313, "b": 9.305, "c": 14.195, "beta": 124.29}, "sites": [["Tl", "4e", 0.2923, 0.1121, 0.7718], ["Te", "2a", 0, 0, 0], ["I", "4e", 0.1456, 0.021, 0.2468], ["I", "4e", 0.2237, 0.7257, 0.0482], ["I", "4e", 0.3433, 0.173, 0.0477]], "relaxed_in": "B3LYP", "starting_structure": "a measured one from the Crystallography Open Database", "before_relaxation": {"space_group": "P2_1/c", "cell": {"a": 7.765, "b": 8.174, "c": 13.756, "beta": 124.2}, "sites": [["Tl", "4e", 0.2902, 0.0815, 0.7551], ["Te", "2a", 0, 0, 0], ["I", "4e", 0.1817, 0.0024, 0.2526], ["I", "4e", 0.2366, 0.7084, 0.025], ["I", "4e", 0.3555, 0.1926, 0.0439]]}}, "measured": ["Measured at an unlisted temperature: a = 7.765 Å, b = 8.174 Å, c = 13.756 Å and β = 124.20° (Journal of Alloys and Compounds 367, 115, 2004; COD 1533514). The relaxed volume is 25.6% larger. In the measured cell, the relaxed fractional coordinates put the farthest atom 0.41 Å from its measured place. One Te atom's 6 nearest I in the measured crystal lie at a mean of 2.92 Å, and in the relaxed one the same atoms lie at a mean of 3.00 Å. Either the calculation or the measurement may be at fault, since published coordinates are often much less sure than the cell."], "notes_on_the_results": {"notes": ["Relaxed Tl₂TeI₆: space group P2_1/c, 18 atoms in the primitive cell, 50.40 Å³ per atom, 4.75 g/cm³", "Neighbours: Tl has 8 I at 3.58 to 4.27 Å [1 more I at 4.98 Å]. Te has 6 I at 3.00 Å [TeI₆ octahedron]. I1 has 1 Te at 3.00 Å and 2 Tl at 3.58 and 3.71 Å. I2 has 1 Te at 3.00 Å and 3 Tl (1 at 3.66 and 2 at 4.27 Å). I3 has 1 Te at 3.00 Å and 3 Tl (1 at 3.74, 1 at 3.75 and 1 at 3.98 Å).", "DFT ends in this structure both from the starting structure and from a learned potential's guess. Those two relaxations were in r²SCAN, from whose result B3LYP went on.", "Formation energy: −0.436 eV per atom, from hcp Tl (space group P6_3/mmc), trigonal Te (space group P3_121) and solid I₂ (space group Cmce).", "Magnetism: no moments.", "r²SCAN had relaxed the crystal to 42.43 Å³ per atom.", "Band gap (B3LYP): 2.90 eV, indirect, from Γ to the zone-boundary point k = (0.5, 0, 0). The least direct gap is 2.92 eV, at the zone-boundary point k = (0.5, 0, 0). Spin–orbit coupling, which is left out, may narrow this gap. In our tests on 202 insulators with thallium, pooled over methods from PBE and r²SCAN to hybrids and G₀W₀, it took 0.15 eV off the gap in the median, and up to 1.0. On this structure r²SCAN's gap is 2.10 eV, and direct. Here k is in the reciprocal axes of the conventional cell."]}, "run_times": {"this_calculation": ["r²SCAN single point, 3 runs (18 atoms): from 14 s (8 k-points) to 58 s (18 k-points, spin-polarised) on 4 vCPUs (AMD EPYC), summing to 2.1 min.", "r²SCAN single point (18 atoms, 54 k-points): 13 s on 16 vCPUs (Intel Xeon).", "r²SCAN relaxation, 2 runs (18 atoms): 20 s (60 k-points, 2 steps) and 24 s (12 k-points, 6 steps) on 16 vCPUs.", "r²SCAN relaxation, 2 runs (18 atoms, 8 k-points): 24 s (3 steps) and 40 s (5 steps) on 4 vCPUs (AMD EPYC).", "B3LYP relaxation, 2 runs (18 atoms, 8 k-points): 32 s (2 steps) and 2.1 min (11 steps) on 32 vCPUs (AMD EPYC).", "r²SCAN single point with band energies, 2 runs (18 atoms, 12 k-points): 22 s (bands at 32 k-points) and 35 s (bands at 50 k-points) on 16 vCPUs (Intel Xeon).", "B3LYP single point with band energies (18 atoms, 12 k-points, bands at 5 k-points): 52 s on 32 vCPUs (AMD EPYC).", "Together these used 2.6 vCPU-hours."]}}